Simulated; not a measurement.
{"formula": "Fr2Tl3Br5", "space_group": "C2/m", "property": "spin–orbit splittings at the band edges", "method": {"name": "r²SCAN with spin–orbit coupling", "program": "dft", "known_error": "In our tests on 11 semiconductors with no atom heavier than tellurium, r²SCAN's split-off energies were typically 5% under the measured ones (in Carrier and Wei, arXiv:cond-mat/0403409), while its gaps are usually too narrow, and its spin splittings have had only one test against measurement (Sakano et al., arXiv:1205.3005)."}, "notes": ["The bands, and so the gap, were made self-consistent with spin–orbit coupling, with no atom moved.", "The crystal has an inversion, which with time reversal keeps every level twofold, so no band's spins are split.", "Coordinates of k are in the reciprocal axes of the conventional cell.", "The remaining notes are on the crystal's structure and ground state.", "Nearly all the compounds of Fr from which the hull is built are copies of like elements' compounds, so a missing competing phase is likelier than usual.", "Without spin–orbit coupling, the gap in r²SCAN+rVV10 of a halide of Tl or Pb is typically about 10% too narrow.", "With spin–orbit coupling a gap in r²SCAN+rVV10 is usually too narrow, so it needn't be nearer the real one than the gap without."], "values": {"r²SCAN_gap_without_the_coupling_eV": 3.13, "r²SCAN_gap_with_the_coupling_eV": 2.94, "valence_top_at": "near k = (0.01, 0.26, 0.49)", "conduction_bottom_at": "zone-boundary point k = (0.5, 0.5, 0)", "valence_spin_splitting_meV": 0, "valence_spin_splitting_coefficient_α_eV_Å": 0, "conduction_spin_splitting_meV": 0, "conduction_spin_splitting_coefficient_α_eV_Å": 0}, "structure": {"cell": {"a": 17.574, "b": 4.709, "c": 12.447, "beta": 126.47}, "sites": [["Fr", "4i", 0.1681, 0, 0.7667], ["Tl", "2a", 0, 0, 0], ["Tl", "4i", 0.3862, 0, 0.6286], ["Br", "2d", 0, 0.5, 0.5], ["Br", "4i", 0.203, 0, 0.3045], ["Br", "4i", 0.4085, 0, 0.0821]], "relaxed_in": "r²SCAN+rVV10", "starting_structure": "a guess, made by putting other elements into another crystal's structure, with its cell estimated from like compounds, by learned potentials and a fit to DFT's volumes"}, "ground_state": {"method": "r²SCAN+rVV10", "program": "dft", "energy_above_hull_meV_per_atom": 55, "magnetic_order": "none"}, "notes_on_the_results": {"notes": ["Without the coupling, neither edge is a threefold level that lies clear of the other bands, so no split-off energy is given."]}, "run_times": {"this_property": ["r²SCAN single point, 2 runs (10 atoms): 20 s (24 k-points) and 36 s (108 k-points) on 4 vCPUs (Intel Xeon).", "r²SCAN single point with band energies (10 atoms, 24 k-points, bands at 76 k-points): 13 s on 16 vCPUs (Intel Xeon).", "r²SCAN single point with band energies, 3 runs (10 atoms, 24 k-points): from 29 s (bands at 39 k-points) to 32 s (bands at 30 k-points) on 4 vCPUs (Intel Xeon), summing to 92 s.", "r²SCAN+SOC single point with band energies (10 atoms, 24 k-points, with a search for the band edges over many further k-points): 8.7 min on 16 vCPUs (Intel Xeon).", "Together these used 2.6 vCPU-hours."]}}